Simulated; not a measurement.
{"formula": "FeIr5", "space_group": "Amm2", "property": "electric field gradients and quadrupole couplings", "method": {"name": "r²SCAN", "program": "dft", "known_error": "These runs use the DFT code's usual PAW data, as the ground state did."}, "notes": ["The gradients are for atoms at rest. Vzz is the tensor's principal value of largest size. A coupling is the size of eQVzz/h, for the isotope's tabulated quadrupole moment Q (Stone, IAEA, INDC(NDS)-0833, 2021). A site's number counts its element's sites in the structure's order.", "Spin–orbit coupling is left out, which can move the gradients at and beside Ir. In our tests it moved some heavy elements' by next to nothing, and Bi's in Bi₂Se₃ by over half.", "The gradients are those of the magnetic state, whose order, uneven filling of the orbitals or slight distortion can give a site a gradient or an asymmetry that the structure's symmetry forbids. Where it makes a site's atoms differ, the largest is given. An NQR line leaves out the hyperfine field of that order, which would split it.", "The remaining notes are on the crystal's structure and ground state.", "r²SCAN puts the magnetic metals Cr, Fe and Co too low in energy beside many of their compounds, so one that has been made can seem unstable, most of all where that element is among its competing phases.", "r²SCAN can give a metal moments that are too large, or that the real one lacks, and can choose the wrong order."], "caution": "Some of these results are doubtful; see the notes after them.", "structure": {"cell": {"a": 4.361, "b": 2.725, "c": 14.083}, "sites": [["Fe", "2a", 0, 0, 0], ["Ir", "2a", 0, 0, 0.3339], ["Ir", "2a", 0, 0, 0.6623], ["Ir", "2b", 0.5, 0, 0.1079], ["Ir", "2b", 0.5, 0, 0.4448], ["Ir", "2b", 0.5, 0, 0.7782]], "relaxed_in": "r²SCAN", "starting_structure": "a calculated one from the Alexandria database"}, "values": {"sites": {"Fe": {"Vzz_1e21_V_per_m2": 0.72, "asymmetry": 0.73}, "Ir1": {"Vzz_1e21_V_per_m2": -2.87, "asymmetry": 0.93, "Vzz_axis": "along b (towards a neighbouring Ir)", "isotope": "191Ir", "quadrupole_coupling_size_MHz": 56.6, "highest_NQR_line_MHz": 32.2}, "Ir2": {"Vzz_1e21_V_per_m2": -2.11, "asymmetry": 0.4, "Vzz_axis": "along b (towards a neighbouring Ir)", "isotope": "191Ir", "quadrupole_coupling_size_MHz": 41.6, "highest_NQR_line_MHz": 21.4}, "Ir3": {"Vzz_1e21_V_per_m2": 3.31, "asymmetry": 0.12, "Vzz_axis": "along b (towards a neighbouring Ir)", "isotope": "191Ir", "quadrupole_coupling_size_MHz": 65.2, "highest_NQR_line_MHz": 32.7}, "Ir4": {"Vzz_1e21_V_per_m2": 5.59, "asymmetry": 0.29, "Vzz_axis": "along c", "isotope": "191Ir", "quadrupole_coupling_size_MHz": 110, "highest_NQR_line_MHz": 55.9}, "Ir5": {"Vzz_1e21_V_per_m2": 2.0, "asymmetry": 0.92, "Vzz_axis": "along b (towards a neighbouring Ir)", "isotope": "191Ir", "quadrupole_coupling_size_MHz": 39.5, "highest_NQR_line_MHz": 22.4}}}, "ground_state": {"method": "r²SCAN", "program": "dft", "energy_above_hull_meV_per_atom": 71, "magnetic_order": "ferromagnetic"}, "notes_on_the_results": {"notes": ["At Ir2, a coarser mesh of k-points changes the gradient by 16%.", "At Ir3, a coarser mesh of k-points changes the gradient by 11%.", "By Löwdin's projections in the DFT code, Ir1's d orbitals hold 7.89 electrons, and dxy + dx²−y² − (dxz + dyz)/2 − dz² is −0.04, with z along the axis of Vzz; Ir3's d orbitals hold 7.88 electrons, and dxy + dx²−y² − (dxz + dyz)/2 − dz² is +0.08, with z along the axis of Vzz; Ir4's d orbitals hold 7.95 electrons, and dxy + dx²−y² − (dxz + dyz)/2 − dz² is +0.17, with z along the axis of Vzz. These counts move charge from anions to cations, so they compare only between sites with like neighbours, and to about 0.03 electron. A positive imbalance makes Vzz more positive, but uneven p orbitals, which aren't counted, often outweigh it.", "The gradient at Ir1, Ir2, Ir3, Ir4 and Ir5 is less sure than the known error says.", "At Fe, a coarser mesh of k-points may change the gradient by up to a quarter, or by 0.04 × 10²¹ V/m² where it is small.", "Where the asymmetry is near 1, Vzz's sign and axis say little.", "The remaining notes are on the crystal's structure and ground state.", "Another structure of this formula, one from Alexandria in space group Cmmm, lies 49 meV per atom below the crystal."]}, "run_times": {"this_property": ["r²SCAN single point with electric field gradients (6 atoms, 4,800 k-points, spin-polarised): 63 s on 16 vCPUs (Intel Xeon).", "r²SCAN single point with electric field gradients on a coarser k-mesh as a check (6 atoms, 2,250 k-points, spin-polarised): 4.5 min on 4 vCPUs (Intel Xeon).", "r²SCAN single point (6 atoms, 1,280 k-points, spin-polarised): 61 s on 16 vCPUs (AMD EPYC).", "Together these used 51 vCPU-minutes."]}}